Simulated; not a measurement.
{"formula": "LaOBr", "space_group": "P4/nmm", "property": "an insulator's quasiparticle gap, as photoemission measures it", "method": {"name": "G₀W₀, starting from the crystal as relaxed in r²SCAN", "program": "dft", "settings": {"start": "PBE"}, "as_run": ["G₀W₀ from PBE, by the DFT code, on the structure that r²SCAN relaxed in the DFT code, with the screening's full dependence on frequency and without spin–orbit coupling or phonons. G₀W₀'s gap includes the effect of the self-energy's off-diagonal terms."], "by_quantity": ["band gap, least direct gap: G₀W₀ from PBE"], "in_general": "One step of many-body perturbation theory corrects a starting functional's band edges for screened exchange and correlation. Excitons, phonons and spin–orbit coupling, which usually lower absorption edges, are left out. Started from r²SCAN it averaged 0.1 eV above 24 simple solids' measured gaps, and started from HSE06 0.3, scattering by 0.2. Those tests extrapolated the basis, where this calculation takes the DFT code's correction for it, and their errors needn't hold where compact d or f levels form a band edge. None of these tests had the self-energy's off-diagonal terms. The DFT code calculates the quasiparticle levels. Our own scripts extrapolate them in k-points, apply the DFT code's correction for the incomplete basis and the effect of its off-diagonal terms, interpolate the corrections onto the crystal's denser bands, and for heavy atoms may estimate spin–orbit coupling from its effect in r²SCAN.", "caveats": ["One step of GW depends on its start. From PBE it usually leaves gaps too narrow, most with shallow filled d levels, or where it more than doubles PBE's gap."]}, "caution": "Some of these results are doubtful; see the notes after them.", "structure": {"origin_choice": 2, "cell": {"a": 4.142, "c": 7.647}, "sites": [["La", "2c", 0.25, 0.25, 0.1572], ["O", "2a", 0.75, 0.25, 0], ["Br", "2c", 0.25, 0.25, 0.6427]], "relaxed_in": "r²SCAN", "starting_structure": "a measured one from the Crystallography Open Database"}, "values": {"band_gap_by_G₀W₀_from_PBE_in_eV": 6.03, "least_direct_gap_by_G₀W₀_from_PBE_in_eV": 6.03, "excess_of_the_least_direct_gap_over_the_band_gap_by_G₀W₀_from_PBE_in_eV": 0}, "notes_on_the_results": {"notes": ["G₀W₀ from PBE, by the DFT code, on the structure that r²SCAN relaxed in the DFT code, with the screening's full dependence on frequency and without spin–orbit coupling or phonons. G₀W₀'s gap includes the effect of the self-energy's off-diagonal terms.", "Band gap by G₀W₀: 6.03 eV, direct, at Γ. Other k-points, in another valley or along a flat band, lie so near an edge in energy that whether the gap is direct is too close to tell. Taken at face value, the valence band is 0.07 eV lower at a point near k = (0.12, 0, 0.33) than at Γ. Here k is in the reciprocal axes of the conventional cell.", "In PBE, G₀W₀'s two edge states lie 3.74 eV apart. With bare exact exchange in place of PBE's exchange and correlation they would lie 15.8 eV apart, so screening and the bands' mixing together take back 9.8 eV. The quasiparticles' weights Z are 0.78 at the top and 0.78 at the bottom.", "Convergence: 64 k-points, with the screening and the empty bands cut off at 100 eV, give an unconverged 6.78 eV between the two states that form the edges once the basis is corrected, but before the bands mix. Extrapolating the mesh, from 32 and 64 points, changes that by 0.00 eV. The DFT code's own correction for the incomplete basis, taken from two further runs on that finer mesh, one without it and one with it and with the program's own choice of bands and screening cutoff, changes it by −0.17 eV. The self-energy's off-diagonal terms, which let the bands mix, are from one more run on that mesh, with more bands, and change the gap by −0.58 eV. The numerical error is about ±0.26 eV, mostly from the basis. That error's share from the basis isn't measured for this crystal, but is taken as 40% of the correction, and at least 0.25 eV. That of the mixing is taken as 1% of the gap.", "PBE can mix the empty f levels of La with the d levels, which the off-diagonal terms can undo. The weights Z, the gaps between the same states and any remark on the bands' order are for the states before they mix. The compact f levels of La converge very slowly with the basis in GW, so where they form a band edge, the gap rests on the DFT code's correction for that basis, and may be off by a few tenths of an eV. Spin–orbit coupling narrows r²SCAN's gap by 0.14 eV.", "The self-energy's off-diagonal terms, which G₀W₀ usually leaves out, are included here. They change its band gap by −0.58 eV, and that figure may be off by an amount that isn't measured for this crystal."], "on_the_method": {"caveats": ["PBE can mix the empty f levels of La with the d levels, which the off-diagonal terms can undo. The weights Z, the gaps between the same states and any remark on the bands' order are for the states before they mix. The compact f levels of La converge very slowly with the basis in GW, so where they form a band edge, the gap rests on the DFT code's correction for that basis, and may be off by a few tenths of an eV.", "The self-energy's off-diagonal terms, which G₀W₀ usually leaves out, are included here. They change its band gap by −0.58 eV, and that figure may be off by an amount that isn't measured for this crystal.", "The numerical error is about ±0.26 eV, mostly from the basis. That error's share from the basis isn't measured for this crystal, but is taken as 40% of the correction, and at least 0.25 eV. That of the mixing is taken as 1% of the gap."], "uncertainty_of_the_calculation": {"band gap": "0.26 eV"}}}, "run_times": {"this_calculation": ["G₀W₀@PBE quasiparticle energies with their ground state, 2 runs (6 atoms, 322 bands, 100 eV screening cutoff): 1.9 min (32 k-points) and 5.5 min (64 k-points) on 4 vCPUs (AMD EPYC).", "G₀W₀@PBE quasiparticle energies without the basis correction, with their ground state (6 atoms, 64 k-points, 322 bands, 100 eV screening cutoff): 65 s on 4 vCPUs (Intel Xeon).", "G₀W₀@PBE quasiparticle energies with the basis correction, with their ground state (6 atoms, 64 k-points, 240 bands, 100 eV screening cutoff): 61 s on 4 vCPUs (Intel Xeon).", "G₀W₀@PBE quasiparticle energies with the basis correction and off-diagonal terms, with their ground state (6 atoms, 64 k-points, 272 bands, 100 eV screening cutoff): 87 s on 4 vCPUs (Intel Xeon).", "r²SCAN single point with band energies (6 atoms, 64 k-points, bands at 8 k-points): 4 s on 4 vCPUs (Intel Xeon 6975P-C).", "r²SCAN+SOC single point with band energies (6 atoms, 64 k-points, with a search for the band edges over many further k-points): 5 s on 16 vCPUs (AMD EPYC).", "Together these used 45 vCPU-minutes."]}}